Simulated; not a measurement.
{"formula": "CeMo2Si2C", "space_group": "P4/mmm", "property": "magnetic ground state among collinear orders", "method": {"name": "r²SCAN", "program": "dft", "known_error": "On compounds of Ce, Yb and the actinides in our tests, it told rightly whether a magnet has a net moment or is an antiferromagnet in 29 of 41, and gave moments to 30 of 43 that have no magnetic order."}, "notes": ["The moments are spins alone, and a site's is that within a sphere whose radius is about 0.4 of its atom's shortest bond.", "r²SCAN leaves the 4f electron of trivalent Ce at the Fermi level, which can make an insulator a metal. A partly filled 4f shell has several states in r²SCAN, and a calculation can end in one that is up to 0.1 eV per atom above the lowest.", "r²SCAN can give a metal moments that are too large, or that the real one lacks, and can choose the wrong order.", "The moment on Ce is the spin alone, without the orbital moment, which opposes the spin and is usually larger."], "caution": "Some of these results are doubtful; see the notes after them.", "structure": {"cell": {"a": 4.218, "c": 5.357}, "sites": [["Ce", "1a", 0, 0, 0], ["Mo", "2e", 0, 0.5, 0.5], ["Si", "2h", 0.5, 0.5, 0.2215], ["C", "1b", 0, 0, 0.5]], "relaxed_in": "r²SCAN", "starting_structure": "a calculated one from the Materials Project"}, "values": {"magnetic_order": "antiferromagnetic", "kind_of_order_is_decided_in_this_method": true, "net_moment_μB_per_formula_unit": 0.0, "site_moments_μB": {"Ce": [0.7, -0.7]}, "list_of_orders": [{"order": "the ground state's order (spins opposed in all of the Ce–Ce pairs at 4.22 Å and none at 5.36 Å)", "energy_meV_per_magnetic_atom": -27}, {"order": "spins opposed in half of the Ce–Ce pairs at 4.22 Å and none at 5.36 Å", "energy_meV_per_magnetic_atom": -1.2}, {"order": "parallel spins", "energy_meV_per_magnetic_atom": 0}, {"order": "spins opposed in all of the Ce–Ce pairs at 4.22 Å and all at 5.36 Å", "energy_meV_per_magnetic_atom": 4.9}]}, "measured": ["Measurements find no magnetic order, down to 1.8 K, by heat capacity, on a polycrystal (Paramanik et al., arXiv:1303.2801, 2013)."], "ground_state": {"method": "r²SCAN", "program": "dft", "energy_above_hull_meV_per_atom": 0}, "notes_on_the_results": {"notes": ["By their coarse meshes of k-points, the list's energies can be several meV off.", "Spins are opposed in all of the Ce–Ce pairs at 4.22 Å and in none at 5.36 Å. The spins form alternating (110) layers, 3.0 Å apart.", "This is the lowest state found from seven collinear starts. The list's distances and energies, per Ce, are from rougher runs with fewer k-points, on the structure relaxed from parallel spins. With the two compared states relaxed and with the full k-points, this state lies 29 meV per Ce below parallel spins. The list leaves out further states, from +5.4 up."]}}